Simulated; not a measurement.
{"formula": "RbBaBiO4", "space_group": "I4mm", "property": "relaxed structure and formation energy", "method": {"name": "r²SCAN", "program": "dft", "known_error": "On oxides and halides in our tests, it missed measured formation enthalpies by 0.07 eV per atom and volumes by 1% on average. Its competing phases and elements may have used any of our builds. Put on one zero, their energies agreed within 0.13 meV per atom in nine of ten, but about one magnetic run in fifty ended in another state."}, "notes": ["A learned potential took the relaxation's first steps, and DFT finished it. No distortion of lower symmetry was looked for, except any that an order of spins or orbitals brings, so the crystal may be unstable against one.", "The values with spin–orbit coupling rest on a further run, with no atom moved. All the others leave it out. In our tests on four compounds of Pb, formation energies lay 0.12 eV per atom below measured enthalpies on average without the coupling, and 0.03 below with it.", "The hull is built from a list of measured and predicted phases of these elements, in the same method. Most of those were relaxed by a learned potential and then loosely by DFT, which in a few left the potential's cell as it was.", "Without spin–orbit coupling, which lowers free atoms of Tl, Pb, Bi and Po, the cohesive energy is too high.", "A label such as O1 counts that element's sites, in the structure's order.", "The formation energy is relative to bcc Rb, bcc Ba, rhombohedral Bi and O₂ molecules.", "Our list of phases has no other structure of this formula, so none was compared.", "The gap in r²SCAN is typically 20 to 30% too narrow, by our tests."], "values": {"formation_energy_eV_per_atom": -1.817, "energy_above_hull_meV_per_atom": 0, "cohesive_energy_eV_per_atom": 4.16, "band_gap_eV": 1.49, "gap_is_direct": false, "least_direct_gap_eV": 1.92, "density_g_per_cm3": 6.66, "volume_Å3_per_atom": 17.65, "magnetic_order": "none", "formation_energy_with_spin_orbit_eV_per_atom": -1.751, "band_gap_with_spin_orbit_eV": 1.52, "least_direct_gap_with_spin_orbit_eV": 1.93, "dimensions_of_bonding": 3, "is_polar": true, "nearest_neighbours_Å": {"Bi–O": 2.03, "Ba–O": 2.65, "Rb–O": 2.72}, "neighbours": {"Rb": "9 O (1 at 2.72, 4 at 3.03 and 4 at 3.04 Å)", "Ba": "9 O (1 at 2.65, 4 at 2.84 and 4 at 3.03 Å)", "Bi": "6 O (1 at 2.03, 1 at 2.07 and 4 at 2.15 Å) [BiO₆ octahedron, angles 85 to 95°]", "O1": "1 Bi at 2.03 Å, 1 Ba at 2.65 Å and 4 Rb at 3.03 Å", "O2": "1 Bi at 2.07 Å, 1 Rb at 2.72 Å and 4 Ba at 3.03 Å", "O3": "2 Bi at 2.15 Å (169° apart), 2 Ba at 2.84 Å and 2 Rb at 3.04 Å"}, "shortest_distances_of_other_pairs_Å": {"Rb–Bi": 3.61, "Ba–Bi": 3.66}, "lowest_mixture_of_other_formulas": [{"formula": "Rb2BaBi2O7", "space_group": "I4/mmm", "share_of_atoms": 0.571, "formation_energy_eV_per_atom": -1.586, "structure_is_from": "Alexandria"}, {"formula": "RbBa2BiO5", "space_group": "Immm", "share_of_atoms": 0.429, "formation_energy_eV_per_atom": -2.059, "structure_is_from": "Alexandria"}], "energy_above_that_mixture_meV_per_atom": -28}, "structure": {"cell": {"a": 4.28, "c": 13.487}, "sites": [["Rb", "2a", 0, 0, 0], ["Ba", "2a", 0, 0, 0.2983], ["Bi", "2a", 0, 0, 0.6454], ["O", "2a", 0, 0, 0.4949], ["O", "2a", 0, 0, 0.7986], ["O", "4b", 0, 0.5, 0.1604]], "relaxed_in": "r²SCAN", "before_relaxation": {"source": "a guess, made by putting other elements into another crystal's structure, and relaxing or resizing it with learned potentials", "space_group": "I4mm", "cell": {"a": 4.291, "c": 13.446}, "sites": [["Rb", "2a", 0, 0, 0], ["Ba", "2a", 0, 0, 0.2982], ["Bi", "2a", 0, 0, 0.6445], ["O", "2a", 0, 0, 0.493], ["O", "2a", 0, 0, 0.7981], ["O", "4b", 0, 0.5, 0.1604]]}}, "notes_on_the_results": {"notes": ["Through its 9 O, Ba shares faces with 4 Ba and 4 Bi, and corners with 4 Ba and 1 Bi. Through its 6 O, Bi shares faces with 4 Ba, and corners with 1 Ba and 4 Bi (Bi–O–Bi 169°). That count leaves out Rb.", "The relaxed crystal is itself among the listed phases, one built by analogy with a form of KBaBiO₄.", "No moments survive from a start with parallel spins.", "The band gap is indirect, from the zone-boundary point k = (0.5, 0.5, 0) to Γ. The least direct gap lies at Γ. Here k is in the reciprocal axes of the conventional cell."]}, "run_times": {"relaxation_and_ground_state": ["The learned potential PET-MAD, first guess at the structure, which DFT may not use (7 atoms): 13 s on 4 vCPUs (Intel Xeon).", "r²SCAN single point, 3 runs (7 atoms): from 8 s (72 k-points, spin-polarised) to 11 s (288 k-points) on 4 vCPUs, summing to 27 s.", "r²SCAN relaxation (7 atoms, 72 k-points, 5 steps): 9 s on 4 vCPUs (Intel Xeon).", "r²SCAN single point with band energies, 2 runs (7 atoms, 72 k-points): 6 s (bands at 7 k-points) and 11 s (bands at 54 k-points) on 4 vCPUs.", "r²SCAN+SOC single point with band energies (7 atoms, 75 k-points, bands at 9 k-points): 13 s on 4 vCPUs (AMD EPYC).", "Together these used 5.3 vCPU-minutes."]}}